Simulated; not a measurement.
{"formula": "C28H20N2O4", "space_group": "P-1", "property": "relaxed structure and formation energy", "method": {"name": "r²SCAN+rVV10", "program": "dft", "known_error": "On molecular and organic crystals with hydrogen in our tests, none with a Hubbard U, it put 14 formation energies 0.1 eV per atom below their measured enthalpies, and made volumes 5% too small, on average. Its competing phases and elements may have used any of our builds. Put on one zero, their energies agreed within 0.13 meV per atom in nine of ten, but about one magnetic run in fifty ended in another state."}, "notes": ["The hull is built from a list of measured and predicted phases of these elements, in the same method. Most of those were relaxed by a learned potential and then loosely by DFT, which in a few left the potential's cell as it was.", "The formation energy leaves out zero-point energy, which matters with so much hydrogen.", "The cohesive energy is relative to free atoms, and not to free molecules.", "An organic compound can lie far above the hull and still keep, since its bonds change only over high barriers.", "The groups are judged by their atoms' distances, and leave out bonds to metals.", "A label such as C1 counts that element's sites, in the structure's order.", "The formation energy is relative to graphite, H₂ molecules, O₂ molecules and N₂ molecules.", "Our list of phases has no other structure of this formula, so none was compared.", "In a crystal of molecules, the gap in r²SCAN+rVV10 was typically 35 to 45% narrower than by G₀W₀ in our tests."], "values": {"formation_energy_eV_per_atom": -0.087, "energy_above_hull_meV_per_atom": 243, "cohesive_energy_eV_per_atom": 5.34, "band_gap_eV": 2.45, "gap_is_direct": false, "least_direct_gap_eV": 2.55, "density_g_per_cm3": 1.41, "volume_Å3_per_atom": 9.77, "magnetic_order": "none", "covalent_groups_of_non_metals_per_formula_unit": {"C28H20N2O4": 1}, "dimensions_of_bonding": 0, "is_polar": false, "nearest_neighbours_Å": {"C–H": 1.08, "C–O": 1.21, "C–N": 1.29, "C–C": 1.38}, "neighbours": {"C1 and C6": "3 C at 1.39 to 1.47 Å", "C2, C3, C5, C8, C10, C11, C12, C13 and C14": "1 H at 1.08 to 1.09 Å and 2 C at 1.38 to 1.40 Å (C–C–C 119 to 121°)", "C4": "2 O at 1.21 and 1.36 Å and 1 C at 1.47 Å", "C7": "2 C at 1.38 and 1.40 Å and 1 O at 1.39 Å", "C9": "1 H at 1.09 Å, 1 N at 1.29 Å and 1 C at 1.45 Å (N–C–C 121°)", "H1, H2, H3, H4, H5, H6, H7, H8, H9 and H10": "1 C at 1.08 to 1.09 Å", "O1": "2 C at 1.36 and 1.39 Å (117° apart)", "O2": "1 C at 1.21 Å", "N": "1 C at 1.29 Å and 1 N at 1.38 Å (C–N–N 112°)"}, "lowest_mixture_of_other_formulas": [{"formula": "C", "share_of_atoms": 0.491}, {"formula": "NH3·H2O", "space_group": "Pbca", "share_of_atoms": 0.259, "formation_energy_eV_per_atom": -0.675}, {"formula": "CH4", "space_group": "I-43m", "share_of_atoms": 0.139, "formation_energy_eV_per_atom": -0.258, "structure_is_from": "the Materials Project"}, {"formula": "H2O", "space_group": "R-3", "share_of_atoms": 0.111, "formation_energy_eV_per_atom": -1.067, "structure_is_from": "the Materials Project"}], "energy_above_that_mixture_meV_per_atom": 243}, "structure": {"cell": {"a": 5.471, "b": 7.958, "c": 13.162, "alpha": 73.22, "beta": 82.24, "gamma": 74.44}, "sites": [["C", "2i", -0.002, 0.0986, 0.114], ["C", "2i", 0.0197, 0.7175, 0.6314], ["C", "2i", 0.0608, 0.5322, 0.676], ["C", "2i", 0.0612, 0.7596, 0.306], ["C", "2i", 0.0751, 0.7133, 0.9286], ["C", "2i", 0.095, 0.5625, 0.3483], ["C", "2i", 0.172, 0.9819, 0.8108], ["C", "2i", 0.1732, 0.1923, 0.4381], ["C", "2i", 0.2355, 0.9904, 0.0797], ["C", "2i", 0.2903, 0.471, 0.4165], ["C", "2i", 0.3064, 0.6124, 0.8977], ["C", "2i", 0.3288, 0.2864, 0.4621], ["C", "2i", 0.4054, 0.8835, 0.7804], ["C", "2i", 0.4729, 0.6977, 0.8242], ["H", "2i", 0.0544, 0.3493, 0.0124], ["H", "2i", 0.1371, 0.7921, 0.6513], ["H", "2i", 0.2119, 0.4613, 0.7293], ["H", "2i", 0.202, 0.0478, 0.4728], ["H", "2i", 0.2795, 0.8437, 0.1119], ["H", "2i", 0.3605, 0.4671, 0.9317], ["H", "2i", 0.3433, 0.3797, 0.1986], ["H", "2i", 0.4089, 0.5484, 0.4323], ["H", "2i", 0.4791, 0.2169, 0.5164], ["H", "2i", 0.5337, 0.9536, 0.7249], ["O", "2i", 0.1166, 0.1686, 0.7679], ["O", "2i", 0.175, 0.8497, 0.3323], ["N", "2i", 0.3937, 0.0634, 0.011]], "relaxed_in": "r²SCAN+rVV10", "before_relaxation": {"source": "a measured one from the Crystallography Open Database", "space_group": "P-1", "cell": {"a": 5.544, "b": 7.997, "c": 13.455, "alpha": 73.2, "beta": 82.07, "gamma": 74.44}, "sites": [["C", "2i", 0.0036, 0.0947, 0.1137], ["C", "2i", 0.0087, 0.7186, 0.6331], ["C", "2i", 0.0495, 0.5342, 0.6771], ["C", "2i", 0.0659, 0.7583, 0.3051], ["C", "2i", 0.0716, 0.7187, 0.9284], ["C", "2i", 0.1007, 0.5602, 0.3481], ["C", "2i", 0.16, 0.9861, 0.8118], ["C", "2i", 0.1764, 0.1933, 0.4358], ["C", "2i", 0.2422, 0.9885, 0.0789], ["C", "2i", 0.2877, 0.4715, 0.4161], ["C", "2i", 0.2999, 0.6201, 0.8967], ["C", "2i", 0.3264, 0.288, 0.4605], ["C", "2i", 0.3898, 0.89, 0.7804], ["C", "2i", 0.4593, 0.7055, 0.8235], ["H", "2i", 0.0357, 0.341, 0.0206], ["H", "2i", 0.1087, 0.7845, 0.6504], ["H", "2i", 0.1781, 0.4733, 0.7239], ["H", "2i", 0.2015, 0.0674, 0.4664], ["H", "2i", 0.286, 0.8617, 0.1073], ["H", "2i", 0.3471, 0.4934, 0.9253], ["H", "2i", 0.383, 0.3624, 0.1972], ["H", "2i", 0.39, 0.5367, 0.4326], ["H", "2i", 0.4546, 0.2271, 0.5076], ["H", "2i", 0.4986, 0.9492, 0.73], ["O", "2i", 0.102, 0.174, 0.7697], ["O", "2i", 0.173, 0.8493, 0.3316], ["N", "2i", 0.3919, 0.0636, 0.011]]}}, "measured": ["Measured at 100 K: a = 5.544 Å, b = 7.997 Å, c = 13.455 Å, α = 73.20°, β = 82.07° and γ = 74.44° (Chattopadhyay et al., Acta Crystallographica E, 2008; COD 2218109). The relaxed volume is 3.9% smaller. In the measured cell, the relaxed fractional coordinates put every atom but H within 0.09 Å of its measured place, and every H within 0.23 Å. A measured place of H is often rough, above all where it was found with X-rays, which hardly see H and put it too near the atom that it is bonded to."], "notes_on_the_results": {"notes": ["DFT reaches this structure both by itself and after a learned potential has taken the relaxation's first steps. No distortion of lower symmetry was looked for, except any that an order of spins or orbitals brings, so the crystal may be unstable against one.", "The strongest bonds, judged by their lengths, form separate C₂₈H₂₀O₄N₂ groups, and the shortest contact between those is H–H at 2.01 Å. Between atoms other than H it is C–N at 3.26 Å.", "No moments survive from a start with parallel spins.", "The band gap is indirect, from the zone-boundary point k = (0, 0.5, 0) to the zone-boundary point k = (0.5, 0.5, 0.5). The least direct gap lies at the zone-boundary point k = (0, 0, 0.5). Here k is in the reciprocal axes of the conventional cell."]}, "run_times": {"relaxation_and_ground_state": ["The learned potential PET-MAD, first guess at the structure, which DFT may not use (54 atoms): 48 s on 4 vCPUs (AMD EPYC).", "r²SCAN+rVV10 single point, 2 runs (54 atoms, 24 k-points, spin-polarised): 9 to 11 s each on 16 vCPUs (AMD EPYC).", "r²SCAN+rVV10 relaxation, 4 runs (54 atoms): from 10 s (24 k-points, 2 steps) to 41 s (100 k-points, 2 steps) on 16 vCPUs (AMD EPYC), summing to 1.9 min.", "r²SCAN+rVV10 single point with band energies, 2 runs (54 atoms, 24 k-points): 13 s (bands at 51 k-points) and 33 s (bands at 111 k-points) on 16 vCPUs (AMD EPYC).", "Together these used 51 vCPU-minutes."]}}